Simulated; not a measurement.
{"material": "Pm-3m HoMg(110) on P2₁3 CoSi(110)", "family": "joints between two conductors", "design": {"substrate": "CoSi", "film": "HoMg", "fit": 1}, "method": "One abrupt interface between two stoichiometric slabs in vacuum, at 0 K, with the film strained to the substrate. Indices are on the axes of each space group's standard setting. Each crystal was relaxed beforehand in r²SCAN+rVV10 in VASP. The learned potential PET-MAD ranked its faces and endings, and with D3 chose the arrangement, and but for magnetic metals and some other magnets set the film's thinning and inner displacements and each slab's far face, which DFT holds as they are. r²SCAN+rVV10 in our DFT code (PAW, 480 eV, dipole correction) relaxed up to 6 Å on each side of the interface, and the same atoms of each slab alone, for up to three pairs of endings. The values are those of the pair with the highest work of separation less the cost of its two cuts, which is the potential's less what the bare slabs gain in DFT.", "check_against_measurements": {"summary": "The works were compared with published values for 30 pairs. The 6 pairs of solid elements, whose values rest on estimated surface energies, were 0.27 J/m² off (root mean square), but the 24 of a metal on a carbide, nitride or boride, mostly measured as liquid drops and then raised by 28% (the median by which the solid metals' calculated surface energies exceed their liquids' measured surface tensions), were 1.3 J/m² too high on average, and their differences hardly beat predicting none (1.15 against 1.26 J/m²). The work functions of 41 faces, nearly all of elements, were 0.31 eV off, and 0.11 eV too low on average. Works between other compounds, and the distance, are unchecked. About a fifth of the library was added after this comparison: most of its magnets, ordered alloys and semimetals, every crystal of over 24 atoms, and those with Pr, Nd or a noble gas.", "properties": {"work of separation": {"bar": "missed, with an error in a change of 1.18 J/m², against a bar of 0.45 and 1.44 for predicting no change", "least_change_taken_as_resolved": "1.45 J/m²"}, "contact potential": {"bar": "missed, with an error in a change of 0.41 eV, against a bar of 0.30 and 0.82 for predicting no change", "least_change_taken_as_resolved": "0.45 eV"}}}, "known_limit": "Where our DFT code holds a lanthanide's 4f shell in the core, it uses pslibrary's PAW files with an added f projector. That projector was set by agreement with VASP, so a repeat in VASP isn't wholly independent.", "warnings": ["The 4f electrons of Ho are held in the core, as for a trivalent atom, by pslibrary's PAW files with an added f projector that was set by agreement with VASP.", "Nothing tests how far the two crystals would react in time, or whether this interface could be grown. Other faces, endings or oxygen contents can give very different values."], "substrate": {"formula": "CoSi", "space_group": "P2_13", "lattice_lengths_A": [4.376, 4.376, 4.376], "face": "(110)", "cells_in_the_ending": 1, "outer_planes_before_relaxing": "Si, CoSi at 0.6 Å, Co₂ at 1.4 Å, CoSi at 2.1 Å", "on_the_relaxed_bare_face": "each element's outermost atom lies at a depth of 0.0 Å for Si and 0.6 Å for Co", "bare_work_function_eV": 5.1}, "film": {"formula": "HoMg", "space_group": "Pm-3m", "lattice_lengths_A": [3.764, 3.764, 3.764], "face": "(110)", "cells_in_the_ending": 1, "outer_planes_before_relaxing": "HoMg, HoMg at 2.7 Å", "on_the_relaxed_bare_face": "each element's outermost atom lies at a depth of 0.0 Å for Mg and 0.3 Å for Ho", "note": "The lattice lengths are the unstrained crystal's, and the bare levels the strained film's.", "bare_work_function_eV": 3.77}, "fit": "4 cells of HoMg(110) on 3 of CoSi(110), with [001] along [1-11], in 81.2 Å² and 136 atoms; the film is strained by +0.7% and +0.7% in the plane and −0.2% along its normal", "values": {"work_of_separation_J_per_m2": 3.09, "shortest_distance_across_A": 2.61, "contact_potential_eV": -1.33}, "standard_errors": {}, "definitions": {"work_of_separation_J_per_m2": "The energy to part the interface into two relaxed slabs, with the film still strained.", "shortest_distance_across_A": "The shortest distance between an atom of the substrate and one of the film.", "contact_potential_eV": "The film's work function less the substrate's, on the bare faces that join."}, "search": ["the learned potential PET-MAD, with D3's dispersion, relaxed 32 placings, and has a work of separation of 3.12 J/m² for this one", "CoSi ends, before relaxing and in one cell of its face, in Si, CoSi at 0.6 Å, Co₂ at 1.4 Å, CoSi at 2.1 Å", "HoMg ends, before relaxing and in one cell of its face, in HoMg, HoMg at 2.7 Å", "the potential has no spin, and was given Y in place of Ho"], "other_endings": [], "bonding": "shortest distance across 2.61 Å (Mg–Si, the film's atom first); contacts within 1.17 times their covalent radii and 0.7 Å of both atoms' shortest: Mg–Si 7.4 per nm² at 2.61–2.79 Å, Mg–Co 6.2 per nm² at 2.62–3.09 Å, Ho–Co 6.2 per nm² at 2.62–3.19 Å, Ho–Si 13.5 per nm² at 2.66–3.24 Å", "structure": {"cell_A": [[4.376, 6.188, 0.0], [-8.752, 6.188, 0.0], [0.0, 0.0, 38.4]], "symbols": "Si Co Si Co Co Co Si Si Si Co Si Co Co Co Si Si Si Co Si Co Co Co Si Si Si Co Si Co Co Co Si Si Si Co Si Co Co Co Si Si Si Co Si Co Co Co Si Si Si Co Si Co Co Co Si Si Si Co Si Co Co Co Si Si Si Co Si Co Co Co Si Si Si Co Si Co Co Co Si Si Si Co Si Co Co Co Si Si Si Co Si Co Co Co Si Si Ho Mg Ho Mg Ho Mg Ho Mg Ho Mg Ho Mg Ho Mg Ho Mg Ho Mg Ho Mg Ho Mg Ho Mg Ho Mg Ho Mg Ho Mg Ho Mg Ho Mg Ho Mg Ho Mg Ho Mg", "substrate_atoms": 96, "positions_from_the_learned_potential_A": [[-1.73, 6.06, 7.05], [-3.89, 11.71, 7.63], [-2.64, 9.84, 7.61], [-0.49, 9.35, 8.27], [-2.63, 7.71, 8.44], [-6.1, 5.31, 9.19], [-0.4, 7.2, 8.94], [-3.97, 10.84, 9.7], [-1.78, 9.26, 10.06], [-3.91, 8.62, 10.66], [-2.6, 6.78, 10.63], [-0.47, 6.19, 11.31], [-2.65, 10.83, 11.55], [-1.72, 8.39, 12.19], [-4.79, 4.06, 12.18], [-3.97, 7.74, 12.76], [-1.78, 6.19, 13.14], [-3.91, 11.72, 13.72], [-2.6, 9.86, 13.73], [-0.47, 9.28, 14.37], [-2.66, 7.73, 14.6], [-6.12, 5.29, 15.26], [-0.41, 7.15, 15.27], [-3.97, 10.84, 15.86], [-1.78, 9.27, 16.24], [-3.93, 8.61, 16.72], [-2.58, 6.73, 16.9], [-0.44, 6.22, 17.49], [-2.69, 10.75, 17.69], [-1.76, 8.37, 18.36], [-4.82, 4.09, 18.36], [-4.03, 7.67, 18.75], [-6.1, 6.06, 7.05], [0.48, 5.53, 7.63], [1.74, 3.65, 7.61], [-4.86, 9.35, 8.27], [-7.01, 7.71, 8.44], [2.65, 5.31, 9.19], [-4.78, 7.2, 8.94], [0.41, 4.65, 9.7], [-6.16, 9.26, 10.06], [0.47, 2.43, 10.66], [-6.97, 6.78, 10.63], [-4.84, 6.19, 11.31], [1.73, 4.64, 11.55], [-6.1, 8.39, 12.19], [-4.79, 10.25, 12.18], [0.41, 1.55, 12.76], [-6.15, 6.19, 13.14], [0.47, 5.53, 13.73], [1.78, 3.68, 13.73], [-4.84, 9.28, 14.36], [-7.04, 7.74, 14.6], [2.65, 5.3, 15.26], [-4.8, 7.14, 15.24], [0.4, 4.67, 15.88], [-6.17, 9.31, 16.2], [0.47, 2.44, 16.74], [-7.0, 6.71, 16.91], [-4.86, 6.15, 17.41], [1.7, 4.61, 17.71], [-6.13, 8.39, 18.26], [-4.83, 10.27, 18.33], [0.37, 1.64, 18.88], [2.65, 6.06, 7.05], [-3.89, 5.53, 7.63], [-2.64, 3.65, 7.61], [-0.49, 3.16, 8.27], [1.75, 7.71, 8.44], [-1.72, 5.31, 9.19], [-0.4, 1.01, 8.94], [-3.97, 4.65, 9.7], [-1.78, 3.07, 10.06], [0.47, 8.62, 10.66], [1.78, 6.78, 10.63], [3.91, 6.19, 11.31], [-2.65, 4.64, 11.55], [-1.72, 2.2, 12.19], [-0.41, 4.06, 12.18], [0.41, 7.74, 12.76], [2.6, 6.19, 13.14], [-3.91, 5.53, 13.72], [-2.6, 3.67, 13.72], [-0.46, 3.1, 14.36], [1.72, 7.73, 14.6], [-1.72, 5.31, 15.27], [-0.41, 0.97, 15.27], [-3.96, 4.66, 15.85], [-1.78, 3.15, 16.18], [0.46, 8.65, 16.72], [1.76, 6.71, 16.87], [3.92, 6.2, 17.47], [-2.66, 4.6, 17.72], [-1.7, 2.17, 18.15], [-0.42, 4.11, 18.44], [0.51, 7.91, 18.79], [-4.07, 9.19, 31.18], [-0.78, 9.19, 31.35], [-1.88, 7.64, 28.67], [-2.98, 10.74, 28.58], [-4.08, 9.19, 25.95], [-0.79, 9.19, 25.95], [-1.96, 7.61, 23.38], [-2.8, 10.88, 23.29], [-3.92, 9.28, 20.89], [-0.79, 9.19, 20.85], [0.31, 6.09, 31.18], [3.6, 6.09, 31.35], [2.49, 4.55, 28.67], [1.4, 7.64, 28.58], [0.3, 6.1, 25.95], [3.58, 6.1, 25.95], [2.55, 4.57, 23.28], [1.31, 7.61, 23.28], [0.03, 5.99, 20.65], [3.27, 6.0, 20.2], [-6.25, 6.09, 31.18], [-2.97, 6.09, 31.35], [-4.07, 4.55, 28.67], [-5.16, 7.64, 28.58], [-6.26, 6.1, 25.95], [-2.98, 6.1, 25.95], [-4.0, 4.55, 23.33], [-5.28, 7.52, 23.2], [-6.36, 6.14, 20.07], [-3.13, 5.95, 20.48], [-1.88, 3.0, 31.18], [1.41, 3.0, 31.35], [0.3, 1.45, 28.67], [-0.79, 4.55, 28.58], [-1.89, 3.01, 25.95], [1.39, 3.01, 25.95], [0.27, 1.44, 23.1], [-0.73, 4.52, 23.38], [-1.92, 2.98, 20.67], [1.67, 3.31, 20.43]], "relaxed_positions_A": [[-1.73, 6.06, 7.05], [-3.89, 11.71, 7.63], [-2.64, 9.84, 7.61], [-0.49, 9.35, 8.27], [-2.63, 7.71, 8.44], [-6.1, 5.31, 9.19], [-0.4, 7.2, 8.94], [-3.97, 10.84, 9.7], [-1.78, 9.26, 10.06], [-3.91, 8.62, 10.66], [-2.6, 6.78, 10.63], [-0.47, 6.19, 11.31], [-2.65, 10.83, 11.55], [-1.72, 8.39, 12.19], [-4.79, 4.06, 12.18], [-3.97, 7.74, 12.76], [-1.78, 6.19, 13.14], [-3.92, 11.73, 13.74], [-2.61, 9.86, 13.75], [-0.46, 9.28, 14.37], [-2.65, 7.73, 14.63], [-6.13, 5.29, 15.29], [-0.42, 7.16, 15.28], [-3.97, 10.84, 15.87], [-1.79, 9.28, 16.25], [-3.93, 8.61, 16.75], [-2.58, 6.73, 16.91], [-0.44, 6.22, 17.51], [-2.72, 10.74, 17.76], [-1.77, 8.38, 18.38], [-4.82, 4.09, 18.4], [-4.03, 7.67, 18.77], [-6.1, 6.06, 7.05], [0.48, 5.53, 7.63], [1.74, 3.65, 7.61], [-4.86, 9.35, 8.27], [-7.01, 7.71, 8.44], [2.65, 5.31, 9.19], [-4.78, 7.2, 8.94], [0.41, 4.65, 9.7], [-6.16, 9.26, 10.06], [0.47, 2.43, 10.66], [-6.97, 6.78, 10.63], [-4.84, 6.19, 11.31], [1.73, 4.64, 11.55], [-6.1, 8.39, 12.19], [-4.79, 10.25, 12.18], [0.41, 1.55, 12.76], [-6.15, 6.19, 13.14], [0.46, 5.54, 13.74], [1.77, 3.67, 13.74], [-4.84, 9.28, 14.36], [-7.03, 7.73, 14.63], [2.65, 5.3, 15.29], [-4.81, 7.14, 15.26], [0.4, 4.67, 15.88], [-6.18, 9.3, 16.21], [0.47, 2.46, 16.78], [-7.0, 6.71, 16.93], [-4.86, 6.14, 17.45], [1.67, 4.61, 17.74], [-6.13, 8.39, 18.29], [-4.87, 10.27, 18.33], [0.37, 1.67, 18.91], [2.65, 6.06, 7.05], [-3.89, 5.53, 7.63], [-2.64, 3.65, 7.61], [-0.49, 3.16, 8.27], [1.75, 7.71, 8.44], [-1.72, 5.31, 9.19], [-0.4, 1.01, 8.94], [-3.97, 4.65, 9.7], [-1.78, 3.07, 10.06], [0.47, 8.62, 10.66], [1.78, 6.78, 10.63], [3.91, 6.19, 11.31], [-2.65, 4.64, 11.55], [-1.72, 2.2, 12.19], [-0.41, 4.06, 12.18], [0.41, 7.74, 12.76], [2.6, 6.19, 13.14], [-3.92, 5.54, 13.73], [-2.61, 3.67, 13.74], [-0.46, 3.1, 14.36], [1.72, 7.73, 14.62], [-1.73, 5.31, 15.29], [-0.42, 0.97, 15.29], [-3.96, 4.66, 15.86], [-1.77, 3.15, 16.2], [0.46, 8.66, 16.74], [1.76, 6.71, 16.89], [3.93, 6.21, 17.53], [-2.68, 4.58, 17.76], [-1.72, 2.17, 18.19], [-0.45, 4.12, 18.45], [0.5, 7.9, 18.81], [-4.04, 9.17, 31.16], [-0.75, 9.18, 31.33], [-1.86, 7.63, 28.65], [-2.95, 10.73, 28.56], [-4.05, 9.18, 25.93], [-0.77, 9.18, 25.93], [-1.94, 7.58, 23.37], [-2.79, 10.86, 23.27], [-3.9, 9.26, 20.9], [-0.79, 9.17, 20.87], [0.34, 6.08, 31.16], [3.62, 6.08, 31.33], [2.52, 4.54, 28.65], [1.43, 7.63, 28.56], [0.33, 6.09, 25.93], [3.61, 6.09, 25.93], [2.58, 4.58, 23.25], [1.35, 7.61, 23.27], [0.02, 5.99, 20.66], [3.27, 6.01, 20.23], [-6.23, 6.08, 31.16], [-2.94, 6.08, 31.33], [-4.05, 4.54, 28.65], [-5.14, 7.63, 28.56], [-6.24, 6.09, 25.93], [-2.95, 6.09, 25.93], [-3.97, 4.57, 23.33], [-5.26, 7.54, 23.2], [-6.36, 6.15, 20.05], [-3.13, 5.93, 20.5], [-1.85, 2.99, 31.16], [1.43, 2.99, 31.33], [0.33, 1.44, 28.65], [-0.76, 4.54, 28.56], [-1.86, 2.99, 25.93], [1.42, 2.99, 25.93], [0.31, 1.43, 23.06], [-0.72, 4.5, 23.35], [-1.92, 2.97, 20.68], [1.68, 3.32, 20.47]], "largest_force_eV_per_A": 0.025}, "run_times": ["structure search with the learned potential PET-MAD and D3 (136 atoms): 224 s on 16 vCPUs (Intel Xeon).", "r²SCAN+rVV10 relaxation of a slab in our DFT code, 3 runs (40 to 136 atoms): 69 to 283 s each on 16 vCPUs (Intel Xeon).", "r²SCAN+rVV10 single point of a slab in our DFT code, 3 runs (40 to 136 atoms): 44 to 587 s each on 16 vCPUs (Intel Xeon)."]}